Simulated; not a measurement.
{"material": "amorphous Ge₂₆Se₄₃Te₃₁", "family": "infrared chalcogenide glasses", "design": {"base": "Se", "second": "Ge", "second_percent": 26, "third": "Te", "third_percent": 31, "fourth": null, "fourth_percent": 0}, "nominal_atomic_percent": {"Ge": 26.0, "Se": 43.0, "Te": 31.0}, "method": "One cell of this glass, which learned potentials quenched from the melt and DFT then relaxed. One cell's values scatter about the glass's. The melts were cooled under a load, which was chosen to bring six trial glasses near their measured densities. So fast a quench leaves more disorder than a real glass has, and the composition may really crystallise or unmix. VASP then calculated the cells in r²SCAN+rVV10 at one k-point, without spin. A cell counts as relaxed if no force is over 0.15 eV/Å. A learned potential proposes how the ions follow a strain or a field, and directions in which it slides are pinned. That can leave one cell's modulus a fifth too high. The moduli are Voigt's averages, an upper bound. Neighbours are counted within 0.4 Å of the sum of their covalent radii but not across four-membered rings, and their means are over the atoms. The mean bond length averages each kind of bond's median. The formation energy is from the elements' crystals and molecules, whose runs had their own cutoff and k-meshes, with no correction. The electrons' responses are plain r²SCAN's. The spectrum is of independent electrons on a finer mesh, with the empty bands raised by HSE06's shift. Tauc's line is fitted where α is 100,000 to 400,000 per cm. The index is at 1550 nm, from that spectrum alone. The index leaves out the defects' absorption, below the Tauc gap or under 0.25 eV in r²SCAN. A nearly gapless cell's index can be a fifth from the others'.", "check_against_measurements": {"summary": "Against measurements on chalcogenide films and glasses, this method's mean error, and its root-mean-square error in a change, were: density 3% low and 4% (32 cases, and 1 with no value); Young's modulus 14% low and 20% (32 cases); index 7% high and 11% (18 cases); dielectric constant κ 4% high and 24% (8 cases, and 2 with no value); Tauc gap 22% low and 29% (27 cases). Over amorphous materials of all sorts, they were 1% high and 2% for 50 bond lengths, and 1% high and 13% for 53 coordination numbers. Between like materials the Tauc gap did no better than predicting no change. There were too few cases to judge dielectric constant κ. No formation energy or thermal conductivity was compared.", "properties": {"density": {"bar": "met", "least_change_taken_as_resolved": "10%"}, "Young's modulus": {"bar": "missed, with an error in a change of 20%, against a bar of 13% and 44% for predicting no change", "least_change_taken_as_resolved": "22%"}, "refractive index": {"bar": "missed, with an error in a change of 11%, against a bar of 3.5% and 22% for predicting no change", "least_change_taken_as_resolved": "13%"}, "mean bond length": {"bar": "missed, with an error in a change of 2.7% among films, against a bar of 2% and 22% for predicting no change", "least_change_taken_as_resolved": "4%"}, "mean coordination number": {"bar": "missed, with an error in a change of 13% (15% among films), against a bar of 10% and 69% for predicting no change", "least_change_taken_as_resolved": "17%"}}, "failed": {"Tauc gap, between like materials": "an error in a change of 29%, against a bar of 9% and 24% for predicting no change"}}, "atoms_in_the_cell": {"Ge": 26, "Se": 43, "Te": 31}, "density_g_per_cm3": 4.547, "youngs_modulus_gpa": 14.356, "mean_coordination": 2.52, "mean_bond_length_angstrom": 2.482, "formation_energy_ev_per_atom": -0.088, "static_dielectric_constant": 11.035, "refractive_index": 2.932, "tauc_gap_ev": 1.125, "bulk_modulus_gpa": 11.73, "shear_modulus_gpa": 5.539, "electronic_dielectric_constant": 8.03, "hse06_gap_between_levels_at_gamma_ev": 1.065, "failures": [], "structure_from_the_learned_potential": {"cubic_cell_side_angstrom": 14.949, "positions_angstrom": {"Ge": [[4.923, 4.674, 12.627], [8.44, 2.516, 10.724], [0.452, 14.332, 2.983], [10.566, 5.21, 2.305], [5.473, 8.131, 12.263], [1.72, 2.53, 8.687], [10.1, 2.509, 1.113], [12.09, 2.193, 11.206], [4.533, 8.522, 3.021], [0.602, 2.723, 11.52], [12.003, 7.889, 10.05], [2.625, 1.724, 4.14], [7.746, 10.732, 13.63], [11.102, 4.604, 9.558], [6.136, 8.971, 8.461], [10.457, 9.588, 12.758], [14.007, 6.297, 2.363], [1.224, 8.895, 0.799], [2.143, 11.061, 3.492], [10.418, 0.376, 8.127], [1.888, 12.393, 0.118], [0.825, 4.593, 4.022], [13.532, 10.238, 11.251], [6.344, 6.306, 5.68], [0.565, 1.643, 5.545], [8.515, 8.169, 3.318]], "Se": [[9.041, 11.169, 11.675], [4.506, 0.793, 5.281], [13.93, 0.938, 11.884], [12.529, 10.559, 13.391], [12.272, 4.516, 11.651], [8.528, 7.232, 5.544], [11.882, 2.393, 8.744], [4.9, 7.303, 7.25], [10.394, 3.102, 3.401], [0.059, 3.959, 9.572], [6.71, 3.962, 6.103], [14.349, 3.971, 2.235], [11.775, 6.39, 8.196], [10.209, 0.182, 5.827], [3.41, 9.576, 4.821], [14.197, 7.942, 10.954], [13.824, 0.777, 4.126], [10.067, 1.401, 12.145], [4.126, 10.25, 8.617], [0.818, 0.591, 7.631], [11.937, 6.688, 3.549], [10.503, 7.405, 11.83], [3.068, 3.976, 3.66], [7.881, 12.586, 0.124], [5.187, 6.327, 3.608], [1.522, 10.35, 13.861], [7.028, 8.081, 10.468], [8.5, 6.299, 1.838], [3.548, 11.961, 1.796], [2.602, 1.666, 10.733], [0.232, 9.944, 2.649], [8.794, 4.737, 9.972], [5.448, 10.199, 13.448], [0.67, 6.939, 3.984], [3.329, 7.79, 1.068], [11.254, 4.411, 0.17], [14.854, 3.847, 6.079], [9.086, 9.06, 14.619], [3.815, 5.514, 10.702], [2.145, 0.77, 2.046], [3.085, 3.853, 7.287], [6.395, 6.313, 13.545], [0.38, 11.981, 8.359]], "Te": [[4.871, 0.07, 14.806], [6.566, 3.261, 2.853], [14.173, 7.419, 0.044], [0.757, 11.613, 10.87], [6.216, 13.205, 6.785], [11.704, 10.375, 9.392], [4.349, 14.173, 8.575], [0.32, 9.74, 7.126], [6.717, 9.874, 2.537], [7.558, 2.746, 0.39], [12.362, 13.632, 8.634], [7.031, 14.251, 13.327], [0.866, 4.431, 13.471], [11.44, 13.938, 2.71], [5.441, 3.462, 8.253], [8.032, 12.305, 8.614], [2.794, 14.059, 13.283], [3.27, 3.665, 14.429], [4.465, 12.077, 10.347], [10.981, 0.195, 0.293], [6.229, 0.569, 3.464], [12.767, 9.76, 5.907], [7.958, 0.885, 8.796], [10.715, 9.636, 3.281], [2.966, 7.61, 11.866], [6.084, 2.427, 11.789], [11.428, 12.659, 6.06], [14.458, 13.191, 0.882], [9.43, 12.173, 3.522], [8.276, 9.899, 7.252], [1.198, 12.882, 5.008]]}}, "structure_relaxed_by_dft": {"cubic_cell_side_angstrom": 14.999, "positions_angstrom": {"Ge": [[4.984, 4.799, 12.724], [8.522, 2.586, 11.079], [0.433, 14.338, 2.726], [10.556, 5.213, 2.389], [5.553, 8.264, 12.364], [1.679, 2.475, 8.547], [10.333, 2.367, 1.358], [12.145, 2.25, 11.45], [4.485, 8.521, 3.048], [0.63, 2.714, 11.429], [12.013, 7.961, 10.142], [2.632, 1.592, 3.999], [7.831, 10.847, 13.763], [11.095, 4.671, 9.784], [6.113, 8.968, 8.532], [10.529, 9.674, 12.873], [14.026, 6.276, 2.242], [1.236, 8.847, 0.709], [2.026, 11.055, 3.401], [10.318, 0.403, 8.338], [1.873, 12.329, 14.966], [0.83, 4.529, 3.862], [13.607, 10.313, 11.307], [6.312, 6.274, 5.775], [0.557, 1.554, 5.38], [8.479, 8.17, 3.359]], "Se": [[9.103, 11.234, 11.775], [4.54, 0.717, 5.097], [14.001, 0.955, 11.991], [12.611, 10.665, 13.455], [12.463, 4.584, 11.766], [8.506, 7.195, 5.567], [11.782, 2.446, 8.992], [4.92, 7.205, 7.43], [10.425, 3.162, 3.61], [0.014, 3.889, 9.45], [6.614, 3.884, 6.084], [14.323, 3.941, 2.115], [11.7, 6.419, 8.324], [10.208, 0.225, 6.026], [3.305, 9.633, 4.794], [14.242, 8.008, 10.979], [13.891, 0.836, 3.818], [10.184, 1.535, 12.561], [4.079, 10.177, 8.684], [0.803, 0.516, 7.487], [12.004, 6.73, 3.507], [10.554, 7.486, 11.97], [3.051, 3.85, 3.466], [8.065, 12.749, 0.151], [5.039, 6.336, 3.766], [1.56, 10.267, 13.779], [7.098, 8.227, 10.555], [8.517, 6.329, 1.836], [3.463, 11.966, 1.733], [2.568, 1.585, 10.576], [0.151, 9.9, 2.514], [8.829, 4.838, 10.377], [5.519, 10.338, 13.546], [0.698, 6.885, 3.826], [3.392, 7.817, 1.021], [11.238, 4.348, 0.284], [14.9, 3.765, 5.914], [9.165, 9.156, 14.753], [3.93, 5.616, 10.763], [2.177, 0.705, 1.851], [3.058, 3.811, 7.174], [6.451, 6.438, 13.666], [0.234, 12.157, 8.417]], "Te": [[4.848, 14.854, 14.912], [6.572, 3.485, 2.576], [14.224, 7.385, 14.914], [0.767, 11.696, 10.888], [6.783, 13.781, 6.826], [11.73, 10.436, 9.483], [4.247, 14.026, 8.152], [0.346, 10.027, 7.012], [6.675, 9.85, 2.548], [7.845, 2.216, 0.523], [12.37, 13.865, 8.847], [7.067, 14.272, 13.371], [0.907, 4.506, 13.298], [11.503, 13.833, 3.078], [5.377, 3.378, 8.234], [8.108, 12.312, 8.675], [2.806, 14.04, 13.244], [3.243, 3.736, 14.416], [4.475, 12.245, 10.142], [11.553, 0.208, 0.604], [6.206, 0.768, 3.151], [12.804, 9.89, 5.837], [7.894, 0.932, 9.182], [10.697, 9.637, 3.379], [3.055, 7.694, 11.952], [6.099, 2.533, 12.017], [11.499, 12.766, 6.237], [14.477, 13.137, 0.648], [9.428, 12.117, 3.86], [8.227, 9.919, 7.29], [0.919, 12.88, 4.814]]}}, "run_times": ["melt and quench on a learned NEP in LAMMPS, and an anneal on PET-MAD-S 1.6, 6 runs (100 atoms): 950 to 1,455 s each on 4 vCPUs (AMD EPYC, Intel Xeon).", "r²SCAN+rVV10 relaxation in VASP, 6 runs (100 atoms): 677 to 1,605 s each on 16 vCPUs (AMD EPYC, Intel Xeon).", "r²SCAN response to a field in VASP, 4 runs (100 atoms): 2,450 to 3,162 s each on 16 vCPUs (AMD EPYC).", "r²SCAN+rVV10 force constants in VASP, 4 runs (100 atoms): 536 to 1,141 s each on 16 vCPUs (AMD EPYC, Intel Xeon).", "r²SCAN+rVV10 elastic constants in VASP, 6 runs (100 atoms): 788 to 1,621 s each on 16 vCPUs (AMD EPYC, Intel Xeon).", "HSE06 levels in VASP, 4 runs (100 atoms): 197 to 232 s each on 16 vCPUs (AMD EPYC, Intel Xeon).", "r²SCAN optical spectrum in VASP, 4 runs (100 atoms): 577 to 1,523 s each on 16 vCPUs (AMD EPYC)."]}